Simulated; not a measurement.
{"formula": "YAl3C3", "space_group": "P6_3/mmc", "property": "dielectric response", "method": {"name": "r²SCAN perturbation theory, at 0 K", "program": "dft", "known_error": "In our tests against measurements, in r²SCAN, electronic permittivities of main-group and closed-shell compounds were typically 4% too high (65 crystals)."}, "notes": ["The indices and the reflectance, at normal incidence, hold well below the gap and above the vibrations, and the polarisability is by Clausius and Mossotti's relation. A single permittivity is a mean over directions, and the single index and the reflectance follow from the mean electronic permittivity. The principal indices are listed lowest first, and the birefringence is their spread.", "Tensors have x along a and y in the plane of a and b, and a Born tensor is that of the atom at its site's listed position, with a row for each direction of the field. An element's sites are numbered in the structure's order.", "The listed frequencies are harmonic, at Γ and transverse, with each degenerate set given once. Stability away from Γ wasn't calculated.", "The remaining notes are on the crystal's structure and ground state.", "In an intermetallic compound, boride, carbide or silicide of a transition metal, the gap in r²SCAN can be too wide as well as too narrow."], "caution": "Some of these results are doubtful; see the notes after them.", "structure": {"cell": {"a": 3.421, "c": 17.275}, "sites": [["Y", "2a", 0, 0, 0], ["Al", "2c", "1/3", "2/3", 0.25], ["Al", "4f", "1/3", "2/3", 0.6342], ["C", "2d", "1/3", "2/3", 0.75], ["C", "4f", "1/3", "2/3", 0.0935]], "relaxed_in": "r²SCAN", "starting_structure": "a calculated one from the Materials Project"}, "values": {"static_permittivity": null, "electronic_permittivity": 10.1, "ionic_permittivity": null, "refractive_index": 3.18, "principal_refractive_indices": [3.138, 3.138, 3.274], "birefringence": 0.136, "reflectance_below_the_gap": 0.273, "electronic_polarisability_Å3_per_formula_unit": 15.7, "static_permittivity_tensor": null, "electronic_permittivity_tensor": [[9.85, 0, 0], [0, 9.85, 0], [0, 0, 10.7]], "born_charges_e": [{"site": "Y", "mean": 3.98, "tensor": [[4.12, 0, 0], [0, 4.12, 0], [0, 0, 3.7]]}, {"site": "Al1", "mean": 2.92, "tensor": [[2.36, 0, 0], [0, 2.36, 0], [0, 0, 4.06]]}, {"site": "Al2", "mean": 2.3, "tensor": [[2.13, 0, 0], [0, 2.13, 0], [0, 0, 2.64]]}, {"site": "C1", "mean": -3.32, "tensor": [[-2.65, 0, 0], [0, -2.65, 0], [0, 0, -4.65]]}, {"site": "C2", "mean": -4.1, "tensor": [[-4.05, 0, 0], [0, -4.05, 0], [0, 0, -4.2]]}], "infrared_active_frequencies_cm-1": [29, 159, 263, 299, 505, 525, 719, 792], "permittivity_that_each_adds": null, "other_optical_frequencies_cm-1": [93, 133, 153, 184, 221, 229, 269, 326, 383, 425, 526, 553, 554, 602, 626, 626, 719, 854], "highest_polar_longitudinal_frequency_cm-1": 854}, "ground_state": {"method": "r²SCAN", "program": "dft", "energy_above_hull_meV_per_atom": 0, "magnetic_order": "none"}, "notes_on_the_results": {"notes": ["The static permittivity is too unsure to count as a result. A polar vibration, at 29 cm⁻¹, is too near zero to tell whether the crystal would distort, since for such a vibration a real frequency under 40 cm⁻¹ can't be told from an imaginary one. As calculated, the static permittivity would be 21.5 in the plane of a and b and 1926 along c, with a mean of 656. The polar vibrations' mean frequency, weighted by what each adds and taken over inverse squares, is only roughly 29 cm⁻¹.", "The lowest optical vibration's kinetic energy is 66% Al and 34% C, and the highest one's 82% C and 18% Al.", "With so narrow a gap the electronic permittivity can be far off.", "The structure's symmetry forbids piezoelectricity."]}, "run_times": {"this_property": ["r²SCAN DFPT Γ-point phonons, permittivity and Born charges with their ground state (14 atoms, 162 k-points, 1,024-point k-mesh for the field's response in a reduced basis): 2.5 min on 16 vCPUs (AMD EPYC).", "r²SCAN DFPT Γ-point phonons with their ground state (14 atoms, 675 k-points): 2.4 min on 16 vCPUs (AMD EPYC).", "Together these used 78 vCPU-minutes."]}}